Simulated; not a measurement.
{"formula": "Y3NS2", "space_group": "Immm", "property": "band gap", "method": {"name": "HSE06, without phonons or spin–orbit coupling", "program": "dft", "known_error": "In our tests HSE06 closed several narrow gaps, of up to 0.3 eV, and an optical one of 0.75 eV. A zero can also be false where the real crystal has a lower symmetry."}, "notes": ["The calculation keeps the crystal's symmetry, so it could miss a gap that needs orbitals or charges to order, or atoms to pair."], "structure": {"cell": {"a": 3.658, "b": 5.365, "c": 11.578}, "sites": [["Y", "2a", 0, 0, 0], ["Y", "4i", 0, 0, 0.3604], ["N", "2d", 0.5, 0, 0.5], ["S", "4j", 0.5, 0, 0.1751]], "relaxed_in": "r²SCAN", "starting_structure": "a calculated one from the Alexandria database"}, "values": {"band_gap_eV": 0.0}, "ground_state": {"method": "r²SCAN", "program": "dft", "energy_above_hull_meV_per_atom": 67, "band_gap_eV": 0.0, "magnetic_order": "none"}, "run_times": {"this_property": ["HSE06 single point with band energies (6 atoms, 135 k-points, bands at 7 k-points): 10 s on 16 vCPUs (AMD EPYC)."]}}